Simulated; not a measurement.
{"material": "amorphous C₇₁H₁₅Si₁₄ at 2.812 g/cm³", "nominal_atomic_percent": {"C": 71.0, "H": 15.0, "Si": 14.0}, "how_its_cells_were_made": "Learned potentials (NEPs) cooled 6 melts of about 112 atoms (starting temperature 4000 K) at 35 to 140 K/ps, at the stated density. Of several coolings of each, the amorphous one of lowest energy was annealed by the learned potential PET-MAD. The amorphous ones were 5 from NEP89. VASP, in r²SCAN+rVV10 without spin, then relaxed each glass's atoms at 0 K. Springs hindered gas molecules from forming while it was hot. The density is an input. So fast a quench leaves far more dangling bonds than a real film has, and the composition may really crystallise or unmix.", "remarks": ["Some of these results are doubtful; see the notes after them."], "cells": 5, "density": {"method": "It's an input.", "g_per_cm3": 2.81}, "pressure": {"method": "The static pressure at that density, in r²SCAN+rVV10 by our DFT code.", "known_error": "It was within 1.5 GPa of VASP's in 19 films. It depends on the quench, and isn't a prediction of a deposited film's stress.", "caution": "Some of these results are doubtful; see the notes after them.", "gpa": 13.5, "notes_on_the_results": {"caution": ["At this density the quenched network is strongly compressed, so the values below aren't those of a film that is free of stress."]}}, "thermal_conductivity": {"method": "Calculated by the harmonic theory of Allen and Feldman, in r²SCAN+rVV10 without spin, by our plane-wave PAW DFT code. That relaxed each cell's atoms again at its volume, to 0.003 eV/Å, and found its force constants by perturbation theory, at 500 eV and the k-point (¼, ¼, ¼). They were interpolated to 4×4×4 wavevectors. The long-ranged forces of the Born charges are left out in every cell, where the filled and empty levels at that k-point, which may be a defect's, lie within 0.5 eV, and the levels there are smeared by 0.05 eV. A mode's diffusivity sums its couplings to the others by the heat flux, and we gave that sum's delta function a Gaussian's standard deviation of 2.4 to 2.5 meV, which is four spacings of the lower half of the modes. The modes have Bose–Einstein statistics, and the structure is frozen at every temperature. Anharmonicity, the long free paths of sound waves, any electrons' heat and a film's interfaces are left out.", "known_error": "It failed its check, and can read far too low. For 17 films of silicon nitride, silicon and carbon at room temperature, it gave a median 0.7 of the measured value, and 0.4 to 1.0 for eight in ten. It told them apart no better than one constant does. Hydrogenated silicon came out at a third of the measured value, and a bulk diamond-like carbon at under a tenth. Three carbon films read 0.8 to 1.5 at room temperature, and 0.4 to 0.9 at 100 K.", "numerical_tests": "In tests on ten networks' cells, more k-points moved the value at 300 K by 1% or less, and the Born charges' forces by up to 3%. Twice the atoms raised silicon's by 11%. VASP's force constants, with our own sum, agreed within about 1% in one cell.", "cautions": ["Some of these results are doubtful; see the notes after them."], "at_300_k_w_per_m_k": 1.33, "its_standard_error_over_the_cells": 0.03, "by_cell_at_300_k_w_per_m_k": {"1": 1.35, "2": 1.32, "3": 1.3, "4": 1.41, "5": 1.25}, "thermal_diffusivity_at_300_k_mm2_per_s": 0.626, "by_temperature_w_per_m_k": {"100 K": 0.395, "150 K": 0.68, "200 K": 0.936, "250 K": 1.15, "300 K": 1.33, "400 K": 1.58, "500 K": 1.75, "600 K": 1.86}, "notes_on_the_results": {"cautions": ["In every cell, halving or doubling the Gaussian changes the value at 100 K by 18 to 27%."]}}, "minimum_thermal_conductivity": {"method": "Cahill and Pohl's formula, for comparison, with the speeds of sound from Voigt's averages of VASP's r²SCAN+rVV10 elastic constants. For those a learned potential proposed how the ions follow a strain.", "known_error": "For 17 films, the value at 300 K was a median 0.75 of the measured one, and 0.55 to 1.5 for eight in ten. It told them apart no better than one constant does.", "longitudinal_and_transverse_speeds_km_per_s": [12.1, 7.1], "at_300_k_w_per_m_k": 1.9, "at_high_temperature_w_per_m_k": 3.8}, "thermodynamics": {"method": "Our harmonic sums over the same r²SCAN+rVV10 modes of our DFT code, at constant volume.", "known_error": "They weren't checked against measurements. They leave out anharmonicity, expansion, the glass transition and the configurational entropy.", "heat_capacity_j_per_g_k": {"100 K": 0.135, "150 K": 0.284, "200 K": 0.445, "250 K": 0.604, "300 K": 0.753, "400 K": 1.01, "500 K": 1.21, "600 K": 1.36}, "vibrational_entropy_at_300_k_j_per_k_and_mole_of_atoms": 6.07, "zero_point_energy_mev_per_atom": 172.0}, "vibrations": {"method": "Our sums over the same harmonic r²SCAN+rVV10 modes and Allen–Feldman diffusivities of our DFT code, with the cells pooled. A participation ratio is 1 where all atoms share a mode's energy equally.", "known_error": "They weren't checked against measurements. In four cells of various glasses, VASP's wavenumbers agreed within about 5 cm⁻¹ (root mean square). So small a cell describes the lowest band poorly, and overstates a localised mode's participation ratio.", "columns": ["per cent of the modes", "their mean diffusivity in mm²/s", "per cent of the conductivity at 300 K", "their mean participation ratio at Γ"], "by_wavenumber_per_cm": {"0 to 200": [3.5, 1.517, 21.3, 0.18], "200 to 400": [13.8, 0.728, 35.5, 0.28], "400 to 600": [15.8, 0.57, 24.1, 0.39], "600 to 800": [15.4, 0.446, 12.3, 0.4], "800 to 1000": [13.9, 0.313, 4.8, 0.29], "1000 to 1200": [12.7, 0.188, 1.5, 0.25], "1200 to 1400": [12.2, 0.083, 0.4, 0.15], "1400 to 1600": [6.0, 0.047, 0.0, 0.08], "1600 to 1800": [1.7, 0.014, 0.0, 0.04], "1800 to 2000": [0.2, 0.003, 0.0, 0.01], "2000 to 2200": [0.2, 0.0, 0.0, 0.01], "2200 to 2400": [0.2, 0.0, 0.0, 0.01], "2600 to 2800": [0.2, 0.0, 0.0, 0.01], "2800 to 3000": [1.0, 0.0, 0.0, 0.01], "3000 to 3200": [2.4, 0.0, 0.0, 0.01], "3200 to 3400": [0.8, 0.001, 0.0, 0.01], "3400 to 3600": [0.1, 0.0, 0.0, 0.01]}}, "notes_on_the_results": {"remarks": ["1 of the 6 melts ended with crystallites or stacked layers, and is left out."]}, "run_times": ["r²SCAN+rVV10 relaxation, perturbation theory and Allen–Feldman sums in our DFT code, 5 runs (108 to 116 atoms): 309 to 493 s each on 16 vCPUs (AMD EPYC)."]}